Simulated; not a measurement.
{"material": "amorphous B₂Ca₂O₅ on monolayer WSe₂", "family": "amorphous insulators on monolayer channels", "design": {"channel": "WSe2", "host": "B", "guest": "Ca", "share": 0.5, "nitrogen": 0}, "what": "one cell of amorphous B₂Ca₂O₅", "formula": "Ca28B28O70", "method": "Quenched from the melt with the learned potential PET-MAD, which also gave the vibrations, and relaxed with its cell in r²SCAN (our DFT code). The gap with vibrations is from one snapshot, so its difference from the gap at rest is noisy. A gap is at Γ. It passes over one filled level for every 20 anions, and up to as many empty ones that are spread over fewer than ten atoms. The optical permittivity is from r²SCAN in VASP.", "check_against_measurements": {"summary": "This method failed its check, against 20 barriers for holes by photoemission on MoS₂ and WS₂ of one or more layers. A change of insulator was 1.31 eV off (root mean square), where 0.5 was allowed and predicting no change gives 1.28. The values were 1.0 eV off, and the worst, one each of TiO₂ and ZnO, 2.5 eV. Three changes of channel on silica were 0.95 eV off, against 0.57. Six conduction edges by internal photoemission were from 0.4 eV too low to 1.4 eV too high. These figures are from before hydrogen was tethered to the anions in the melt. The channel's gap, which the barrier for electrons subtracts, is unchecked, as are the density, the permittivity and the bonds.", "properties": {}}, "caveats": ["By our own rule, a cell is partly crystallised if its cations' strongest Bragg peak is over half a perfect crystal's. Glassy ones have 0.15 to 0.4 of it, and some lie between.", "The hybrid's gaps of these glasses can miss those of real films by about 2 eV either way. Silica's is 9.9 eV against a measured 8.9 (Afanas'ev and Stesmans, 2000)."], "quench_ps": 15.0, "partly_crystallised": false, "density_g_cm3": 2.423, "optical_permittivity_zz": 2.563, "gap_ev": {"r2scan": 4.615, "hse06": 5.695, "dielectric_dependent_pbe0": 7.792, "dielectric_dependent_pbe0_with_vibrations": 7.392}, "cations": {"B": {"anions_around": 2.964, "median_bond_angstrom": 1.373}, "Ca": {"anions_around": 6.179, "median_bond_angstrom": 2.368}}, "largest_force_left_ev_angstrom": 0.043, "structure_from_learned_potential": {"lattice_angstrom": [[12.187, 0.0, 0.0], [0.0, 12.187, 0.0], [0.0, 0.0, 12.187]], "sites_fractional": [["Ca", 0.2635, 0.9184, 0.6654], ["O", 0.4944, 0.7353, 0.4335], ["Ca", 0.8906, 0.7114, 0.2324], ["O", 0.6088, 0.5493, 0.2226], ["B", 0.9503, 0.9859, 0.0874], ["Ca", 0.3207, 0.6521, 0.1296], ["Ca", 0.8078, 0.1243, 0.9053], ["B", 0.5822, 0.2577, 0.765], ["B", 0.1708, 0.4803, 0.8325], ["O", 0.0639, 0.9656, 0.6568], ["O", 0.8573, 0.6891, 0.0534], ["O", 0.3102, 0.7278, 0.7244], ["Ca", 0.4684, 0.4373, 0.5708], ["B", 0.3938, 0.7126, 0.373], ["O", 0.8512, 0.7347, 0.8192], ["B", 0.3461, 0.6651, 0.815], ["O", 0.6034, 0.576, 0.5908], ["Ca", 0.6834, 0.7054, 0.4649], ["O", 0.9666, 0.2977, 0.8662], ["B", 0.1955, 0.455, 0.3307], ["O", 0.9866, 0.1293, 0.3011], ["O", 0.5515, 0.338, 0.4305], ["O", 0.9973, 0.4329, 0.9971], ["B", 0.7529, 0.748, 0.7767], ["O", 0.5581, 0.3514, 0.7079], ["O", 0.0113, 0.4293, 0.5803], ["B", 0.9304, 0.3973, 0.9152], ["O", 0.8193, 0.4111, 0.542], ["O", 0.5073, 0.9618, 0.066], ["O", 0.0317, 0.0541, 0.1268], ["O", 0.33, 0.7989, 0.4241], ["B", 0.4223, 0.2993, 0.0232], ["Ca", 0.922, 0.0807, 0.5867], ["O", 0.4614, 0.3309, 0.9211], ["O", 0.8251, 0.2488, 0.0723], ["O", 0.9975, 0.5468, 0.225], ["B", 0.7541, 0.177, 0.1219], ["Ca", 0.0111, 0.6215, 0.9754], ["O", 0.3165, 0.3087, 0.0552], ["O", 0.2636, 0.3719, 0.3572], ["O", 0.7391, 0.158, 0.2313], ["O", 0.5021, 0.2631, 0.0968], ["B", 0.9254, 0.8031, 0.4401], ["O", 0.7921, 0.1192, 0.4554], ["Ca", 0.5463, 0.0233, 0.6497], ["Ca", 0.1591, 0.3384, 0.5162], ["O", 0.983, 0.7106, 0.4152], ["O", 0.7624, 0.6014, 0.3322], ["Ca", 0.9422, 0.5066, 0.4118], ["O", 0.5161, 0.1677, 0.7603], ["Ca", 0.4393, 0.0228, 0.4124], ["O", 0.9626, 0.8843, 0.5144], ["B", 0.4929, 0.245, 0.4215], ["O", 0.6244, 0.5077, 0.03], ["B", 0.2607, 0.0555, 0.8848], ["B", 0.9893, 0.2175, 0.3822], ["Ca", 0.8086, 0.8507, 0.9845], ["O", 0.3311, 0.0914, 0.6225], ["O", 0.4599, 0.197, 0.3264], ["O", 0.7603, 0.4249, 0.248], ["O", 0.618, 0.025, 0.4573], ["O", 0.8862, 0.9204, 0.1525], ["O", 0.7298, 0.036, 0.6191], ["B", 0.3664, 0.1897, 0.5846], ["B", 0.4506, 0.9085, 0.151], ["O", 0.3168, 0.594, 0.5643], ["O", 0.355, 0.6365, 0.3118], ["B", 0.6433, 0.6171, 0.6847], ["Ca", 0.5532, 0.1063, 0.1902], ["O", 0.233, 0.9482, 0.8534], ["O", 0.8947, 0.3035, 0.6805], ["O", 0.7014, 0.9744, 0.8772], ["Ca", 0.5449, 0.084, 0.9274], ["Ca", 0.1763, 0.6764, 0.4546], ["O", 0.3682, 0.6827, 0.9184], ["B", 0.1015, 0.563, 0.1875], ["B", 0.4255, 0.812, 0.4889], ["B", 0.713, 0.5233, 0.2666], ["O", 0.0672, 0.2419, 0.1599], ["O", 0.0371, 0.1953, 0.4794], ["O", 0.6782, 0.2545, 0.8297], ["O", 0.4644, 0.9507, 0.2541], ["Ca", 0.751, 0.5994, 0.9389], ["O", 0.8369, 0.4466, 0.8814], ["O", 0.1896, 0.4939, 0.221], ["B", 0.0586, 0.8833, 0.5806], ["Ca", 0.7312, 0.4098, 0.7175], ["O", 0.4501, 0.5166, 0.1103], ["B", 0.9384, 0.2478, 0.7682], ["Ca", 0.8265, 0.0088, 0.3111], ["O", 0.526, 0.9186, 0.813], ["O", 0.2084, 0.3838, 0.8347], ["O", 0.1289, 0.6433, 0.1144], ["Ca", 0.3894, 0.3586, 0.2258], ["O", 0.9331, 0.987, 0.9747], ["O", 0.827, 0.8263, 0.3891], ["O", 0.4404, 0.8862, 0.5646], ["O", 0.4617, 0.1845, 0.518], ["O", 0.6818, 0.1281, 0.0484], ["O", 0.3644, 0.0782, 0.9149], ["O", 0.1339, 0.5764, 0.8366], ["O", 0.3234, 0.2905, 0.6092], ["B", 0.7111, 0.0593, 0.511], ["B", 0.3289, 0.6268, 0.6642], ["B", 0.5605, 0.5247, 0.1231], ["O", 0.9401, 0.3142, 0.3543], ["Ca", 0.3404, 0.2426, 0.7995], ["O", 0.6686, 0.786, 0.8505], ["O", 0.3829, 0.8232, 0.1225], ["O", 0.1316, 0.5024, 0.4091], ["O", 0.1423, 0.8139, 0.5669], ["O", 0.6377, 0.5687, 0.7861], ["O", 0.7129, 0.7128, 0.6736], ["O", 0.1839, 0.1385, 0.8763], ["B", 0.6299, 0.8962, 0.8435], ["B", 0.9142, 0.3835, 0.5957], ["O", 0.9392, 0.1378, 0.7665], ["Ca", 0.4826, 0.5115, 0.9015], ["B", 0.0304, 0.1456, 0.1956], ["Ca", 0.0557, 0.009, 0.8351], ["Ca", 0.1427, 0.2826, 0.9961], ["Ca", 0.3888, 0.8769, 0.9429], ["Ca", 0.6573, 0.3263, 0.0032], ["Ca", 0.7469, 0.2938, 0.3862], ["Ca", 0.9291, 0.3718, 0.1724], ["O", 0.3706, 0.5649, 0.7559]]}, "structure_after_r2scan": {"lattice_angstrom": [[11.973, 0.21, -0.097], [0.21, 11.788, 0.141], [-0.097, 0.141, 12.365]], "sites_fractional": [["Ca", 0.2594, 0.9168, 0.6611], ["O", 0.4899, 0.7376, 0.4249], ["Ca", 0.889, 0.7195, 0.228], ["O", 0.6133, 0.589, 0.2021], ["B", 0.9606, 0.9853, 0.1003], ["Ca", 0.3115, 0.6491, 0.1217], ["Ca", 0.8218, 0.1363, 0.9172], ["B", 0.581, 0.2672, 0.7787], ["B", 0.1588, 0.4736, 0.8374], ["O", 0.0519, 0.955, 0.6621], ["O", 0.8399, 0.7121, 0.0548], ["O", 0.2922, 0.724, 0.7193], ["Ca", 0.4649, 0.4433, 0.5728], ["B", 0.387, 0.7394, 0.361], ["O", 0.8646, 0.6565, 0.8035], ["B", 0.3266, 0.6504, 0.8065], ["O", 0.5937, 0.5886, 0.591], ["Ca", 0.6821, 0.6965, 0.4581], ["O", 0.9518, 0.2964, 0.8839], ["B", 0.1971, 0.4548, 0.3276], ["O", 0.9916, 0.1312, 0.3072], ["O", 0.5437, 0.3269, 0.4432], ["O", 0.9929, 0.4388, 0.0043], ["B", 0.7834, 0.7251, 0.7641], ["O", 0.5591, 0.3704, 0.7252], ["O", 0.015, 0.4343, 0.5815], ["B", 0.9158, 0.3989, 0.9356], ["O", 0.8161, 0.4286, 0.5542], ["O", 0.5546, 0.9286, 0.0557], ["O", 0.0407, 0.0615, 0.1318], ["O", 0.3332, 0.8325, 0.417], ["B", 0.4162, 0.2823, 0.0162], ["Ca", 0.9163, 0.0907, 0.598], ["O", 0.4344, 0.3233, 0.9141], ["O", 0.8331, 0.2426, 0.0813], ["O", 0.993, 0.551, 0.227], ["B", 0.7697, 0.1639, 0.1324], ["Ca", 0.9927, 0.6361, 0.9643], ["O", 0.3141, 0.2839, 0.0623], ["O", 0.2656, 0.365, 0.3547], ["O", 0.7425, 0.1623, 0.2392], ["O", 0.5111, 0.2408, 0.0756], ["B", 0.9182, 0.8051, 0.4386], ["O", 0.7872, 0.1309, 0.4608], ["Ca", 0.543, 0.0223, 0.649], ["Ca", 0.1609, 0.3402, 0.5139], ["O", 0.9828, 0.7128, 0.4145], ["O", 0.7653, 0.5837, 0.3282], ["Ca", 0.944, 0.5144, 0.4175], ["O", 0.521, 0.1743, 0.7574], ["Ca", 0.4476, 0.0068, 0.3908], ["O", 0.9529, 0.8924, 0.5076], ["B", 0.4866, 0.2346, 0.419], ["O", 0.5929, 0.5247, 0.0206], ["B", 0.2681, 0.0353, 0.8874], ["B", 0.9871, 0.2208, 0.3869], ["Ca", 0.7678, 0.8919, 0.0295], ["O", 0.3276, 0.0972, 0.6434], ["O", 0.4754, 0.1903, 0.3182], ["O", 0.7333, 0.4228, 0.2155], ["O", 0.6203, 0.0212, 0.4588], ["O", 0.8988, 0.926, 0.1735], ["O", 0.7273, 0.0446, 0.6222], ["B", 0.3601, 0.1891, 0.5855], ["B", 0.4806, 0.8853, 0.133], ["O", 0.3174, 0.607, 0.5523], ["O", 0.3335, 0.6702, 0.3024], ["B", 0.6402, 0.6326, 0.6796], ["Ca", 0.5688, 0.093, 0.185], ["O", 0.2415, 0.9282, 0.8507], ["O", 0.9003, 0.3212, 0.6965], ["O", 0.7134, 0.995, 0.8683], ["Ca", 0.5566, 0.0936, 0.9279], ["Ca", 0.1784, 0.6882, 0.4344], ["O", 0.3629, 0.6635, 0.9053], ["B", 0.0955, 0.5685, 0.1844], ["B", 0.4259, 0.8132, 0.4904], ["B", 0.7061, 0.5305, 0.2485], ["O", 0.0749, 0.2506, 0.1744], ["O", 0.0352, 0.1965, 0.4841], ["O", 0.6692, 0.2611, 0.8555], ["O", 0.4821, 0.9321, 0.2343], ["Ca", 0.7306, 0.6232, 0.946], ["O", 0.8111, 0.443, 0.9179], ["O", 0.1894, 0.498, 0.2193], ["B", 0.0524, 0.8866, 0.574], ["Ca", 0.7361, 0.4285, 0.7346], ["O", 0.4434, 0.5061, 0.1417], ["B", 0.942, 0.2544, 0.7805], ["Ca", 0.8369, 0.0115, 0.3294], ["O", 0.556, 0.9014, 0.7992], ["O", 0.1841, 0.3688, 0.8342], ["O", 0.1154, 0.6507, 0.1092], ["Ca", 0.383, 0.3429, 0.2197], ["O", 0.9397, 0.9783, 0.9906], ["O", 0.8154, 0.8236, 0.389], ["O", 0.4436, 0.8738, 0.5748], ["O", 0.433, 0.1666, 0.4999], ["O", 0.7161, 0.0896, 0.0655], ["O", 0.3759, 0.0565, 0.9119], ["O", 0.1349, 0.5775, 0.8462], ["O", 0.328, 0.2982, 0.6079], ["B", 0.7088, 0.0646, 0.5143], ["B", 0.3159, 0.6271, 0.6546], ["B", 0.547, 0.5398, 0.1218], ["O", 0.9313, 0.3205, 0.358], ["Ca", 0.328, 0.2303, 0.7934], ["O", 0.7358, 0.8038, 0.836], ["O", 0.407, 0.807, 0.1], ["O", 0.1349, 0.5055, 0.4053], ["O", 0.1436, 0.8263, 0.5479], ["O", 0.6273, 0.5928, 0.7837], ["O", 0.7259, 0.7128, 0.6632], ["O", 0.1861, 0.1205, 0.8869], ["B", 0.6651, 0.9034, 0.8266], ["B", 0.9148, 0.3972, 0.6042], ["O", 0.9503, 0.1412, 0.7735], ["Ca", 0.4855, 0.4948, 0.8669], ["B", 0.0376, 0.1501, 0.2048], ["Ca", 0.0561, 0.9905, 0.8427], ["Ca", 0.138, 0.2674, 0.0028], ["Ca", 0.4182, 0.8561, 0.9229], ["Ca", 0.6713, 0.3471, 0.032], ["Ca", 0.7361, 0.3032, 0.3819], ["Ca", 0.9271, 0.3786, 0.1778], ["O", 0.3487, 0.5498, 0.7416]]}, "run_times": ["r²SCAN and HSE06 on the channel in our DFT code, 2 runs (3 to 12 atoms): 24 to 45 s each on 16 vCPUs (AMD EPYC, Intel Xeon).", "melt, quench and vibrations of the glass with PET-MAD, 6 runs (126 atoms): 2,785 to 2,914 s each on 4 vCPUs (AMD EPYC).", "r²SCAN relaxation of the glass in our DFT code, 6 runs (126 atoms): 351 to 1,269 s each on 16 vCPUs (AMD EPYC).", "levels of the glass in our DFT code, once with HSE06 and twice with dielectric-dependent PBE0, 6 runs (126 atoms): 346 to 601 s each on 16 vCPUs (AMD EPYC, Intel Xeon).", "melt and quench of the film with PET-MAD, 16 runs (156 atoms): 1,121 to 3,226 s each on 4 vCPUs (AMD EPYC, Intel Xeon).", "relaxation of the sheet on the film with PET-MAD and D3, 16 runs (192 atoms): 488 to 885 s each on 4 vCPUs (AMD EPYC).", "r²SCAN+rVV10 relaxation of the stack in our DFT code, 16 runs (192 atoms): 88 to 141 s each on 16 vCPUs (AMD EPYC)."]}